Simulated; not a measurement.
{"formula": "RbTl2ClF2", "space_group": "P2_1/m", "property": "relaxed structure and formation energy", "method": {"name": "r²SCAN+rVV10", "program": "our DFT code"}, "notes": ["A learned potential took the relaxation's first steps, and DFT finished it. No distortion of lower symmetry was looked for, except any that an order of spins or orbitals brings, so the crystal may be unstable against one.", "The values with spin–orbit coupling rest on a further run, with no atom moved. All the others leave it out. In our tests on six compounds, our DFT code and VASP differed by 0.01 eV per atom on average in the coupling's effect on the formation energy.", "The hull is built from a list of measured and predicted phases of these elements, in the same method. Most of those were relaxed by a learned potential and then loosely by DFT, which in a few left the potential's cell as it was.", "Without spin–orbit coupling, which lowers free atoms of Tl, Pb, Bi and Po, the cohesive energy is too high.", "A label such as Tl1 counts that element's sites, in the structure's order.", "The formation energy is relative to bcc Rb, hcp Tl, Cl₂ molecules and F₂ molecules.", "Our list of phases has no other structure of this formula, so none was compared.", "Without spin–orbit coupling, the gap in r²SCAN+rVV10 of a halide of Tl or Pb is typically about 10% too narrow.", "With spin–orbit coupling a gap in r²SCAN+rVV10 is usually too narrow, so it needn't be nearer the real one than the gap without."], "values": {"formation_energy_eV_per_atom": -1.978, "energy_above_hull_meV_per_atom": 42, "cohesive_energy_eV_per_atom": 3.41, "band_gap_eV": 3.37, "gap_is_direct": false, "least_direct_gap_eV": 3.75, "density_g_per_cm3": 6.06, "volume_Å3_per_atom": 25.92, "magnetic_order": "none", "formation_energy_with_spin_orbit_eV_per_atom": -1.926, "band_gap_with_spin_orbit_eV": 3.21, "least_direct_gap_with_spin_orbit_eV": 3.51, "dimensions_of_bonding": 3, "is_polar": false, "nearest_neighbours_Å": {"Tl–F": 2.38, "Rb–F": 2.73, "Tl–Cl": 2.93}, "neighbours": {"Rb": "4 F (2 at 2.73 and 2 at 2.80 Å), 3 Cl (1 at 3.33 and 2 at 3.66 Å) and 1 Tl at 3.61 Å", "Tl1": "2 F at 2.38 Å (83° apart) and 1 Cl at 2.93 Å [TlF₂Cl trigonal pyramid]", "Tl2": "2 F at 2.38 Å (78° apart) and 1 Cl at 3.22 Å [TlF₂Cl, with angles of 78 and 92°; 2 more Cl at 3.80 Å]", "Cl": "2 Tl at 2.93 and 3.22 Å and 3 Rb (1 at 3.33 and 2 at 3.66 Å)", "F": "2 Tl at 2.38 Å (117° apart) and 2 Rb at 2.73 and 2.80 Å"}, "shortest_distances_of_other_pairs_Å": {"Tl–Tl": 3.4}, "lowest_mixture_of_other_formulas": [{"formula": "TlF", "space_group": "Pbcm", "share_of_atoms": 0.667, "formation_energy_eV_per_atom": -1.889, "structure_is_from": "the Materials Project"}, {"formula": "RbCl", "space_group": "Pm-3m", "share_of_atoms": 0.333, "formation_energy_eV_per_atom": -2.282, "structure_is_from": "the Materials Project"}], "energy_above_that_mixture_meV_per_atom": 42}, "structure": {"cell": {"a": 7.13, "b": 6.148, "c": 7.419, "beta": 106.94}, "sites": [["Rb", "2e", 0.1946, 0.25, 0.4556], ["Tl", "2e", 0.0717, 0.25, 0.9486], ["Tl", "2e", 0.5965, 0.25, 0.1467], ["Cl", "2e", 0.6557, 0.25, 0.7329], ["F", "4f", 0.1365, 0.5076, 0.7341]], "relaxed_in": "r²SCAN+rVV10", "before_relaxation": {"source": "a calculated one from the Alexandria database", "space_group": "P2_1/m", "cell": {"a": 7.472, "b": 6.536, "c": 7.866, "beta": 109.86}, "sites": [["Rb", "2e", 0.1884, 0.25, 0.4716], ["Tl", "2e", 0.0686, 0.25, 0.9383], ["Tl", "2e", 0.6145, 0.25, 0.1385], ["Cl", "2e", 0.6508, 0.25, 0.7537], ["F", "4f", 0.126, 0.5054, 0.7352]]}}, "notes_on_the_results": {"notes": ["Through its 1 Cl and 2 F, each Tl shares corners with 3 Tl (Tl–F/Cl–Tl 83 to 117°). That count leaves out Rb.", "The RbCl in the mixture lies 5 meV per atom below its usual form, which is in space group Fm-3m (COD 9009736).", "No moments survive from a start with parallel spins.", "The band gap is indirect, from the zone-boundary point k = (0.5, 0, −0.5) to a point near k = (0, 0.2, 0.5). The least direct gap lies at a point near k = (0.32, 0, −0.39). Here k is in the reciprocal axes of the conventional cell."], "on_the_method": {"known_error": "On compounds with a large volume per atom in our tests, it missed measured formation enthalpies by 0.06 eV per atom and volumes by 1.7% on average. Its competing phases and elements may have used any of our builds. Put on one zero, their energies agreed within 0.13 meV per atom in nine of ten, but about one magnetic run in fifty ended in another state."}}, "run_times": {"relaxation_and_ground_state": ["The learned potential PET-MAD, first guess at the structure, which DFT may not use (12 atoms): 14 s on 4 vCPUs (Intel Xeon).", "Our DFT code, r²SCAN+rVV10 single point, 2 runs (12 atoms): 16 s (24 k-points) and 32 s (30 k-points, spin-polarised) on 4 vCPUs (Intel Xeon).", "Our DFT code, r²SCAN+rVV10 single point (12 atoms, 120 k-points): 61 s on 16 vCPUs (Intel Xeon).", "Our DFT code, r²SCAN+rVV10 relaxation (12 atoms, 30 k-points, 8 steps): 21 s on 16 vCPUs (Intel Xeon).", "Our DFT code, r²SCAN+rVV10 single point with band energies, 2 runs (12 atoms, 36 k-points): 10 s (bands at 86 k-points) and 10 s (bands at 69 k-points) on 16 vCPUs (Intel Xeon).", "Our DFT code, r²SCAN+rVV10 single point with band energies (12 atoms, 36 k-points, bands at 15 k-points): 29 s on 4 vCPUs (Intel Xeon).", "Our DFT code, r²SCAN+rVV10+SOC single point with band energies, 2 runs (12 atoms, 24 k-points): 13 s (bands at 15 k-points) and 14 s (with a search for the band edges over many further k-points) on 16 vCPUs (Intel Xeon).", "Together these used 40 vCPU-minutes."]}}